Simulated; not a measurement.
{"step": "N• + H₂ → N–H + H", "site": "a dangling bond on N, backed by two Si", "place": "5.2 Å into the amorphous Si₃N₄ from interface 1, the Ga face, (0001), of GaN under Si₃N₄", "stack": "Si₃N₄ on the polar faces of GaN", "series": ["the step X• + H₂ → X–H + H (X is the site's own atom), at the dangling bonds in a stack of Si₃N₄ on the polar faces of GaN", "X• + H₂ → X–H + H (X is the site's own atom), at the dangling bond that H178 leaves in a stack of Si₃N₄ on the polar faces of Al₀.₂₅Ga₀.₇₅N, and in stacks of the same bonding, by the channel's share of Al"], "model": "The clean cell has 292 atoms and is 11.5 × 11.5 Å in the plane. It repeats 12 Å of GaN and 11 Å of amorphous Si₃N₄, with no vacuum. In the plane the GaN has r²SCAN's lattice constant (a = 3.184 Å). The film is one small network of about 3.0 g/cm³, which stands in for the glass. 10% of its atoms are H, which its band edges and permittivity leave out. Interface 1 has 13 Ga–N bonds to the film. Interface 2 has seven N–Si bonds to the film, with three threefold N atoms left unbonded to it. Both faces' bonding was chosen by counting electrons, to fill every bond and to offset the crystal's polarisation. In r²SCAN the highest filled level, which lies mostly on N in the film, is 0.4 eV over the channel's valence edge. The cell has one twofold N atom, five fourfold N atoms and one fivefold Si atom. The cell is one of 48 networks that were annealed by switching bonds under a model of springs, with 21 H atoms on chosen sorts of site. The learned potential PET-MAD relaxed the lowest, and r²SCAN chose among eight for a low energy, a clean gap, a small field in the channel and a usual density. The cell was aged until 47 anneals and pushes with PET-MAD proposed nothing that r²SCAN put 0.01 eV lower. r²SCAN then relaxed its atoms and its period. A real interface has many local structures, and this is only one.", "method": "Plane-wave PAW DFT in our DFT code, with waves that fade out about a cutoff of 510 eV and end at 561, the one k-point (¼, ¼, ¼) and 0.01 eV of Gaussian smearing. A model of springs sketched routes for this step, with its possible partners and the sides from which they meet. PET-MAD and another learned potential followed those, and proposed 3 routes. The meta-GGA r²SCAN took a single point at each one's top, and relaxed the ends of the lowest 2, with all atoms free in a fixed lattice. It ran a climbing-image nudged elastic band of five inner images on 2 of them, and the one with about the lowest top is given, with a preference for the named bonds and for low ends. The screened hybrid HSE06 then relaxed that route's ends and band again. The values in the double range-separated hybrid HISS and the long-range corrected hybrid LC-ωPBE are single points on HSE06's structures. The values in r²SCAN+rVV10 and the GGA RPBE are single points on r²SCAN's structures. The periodic images of each stage's fitted dipole are removed by this study's own model of layered dielectrics. Every functional's start, top and end were solved with a search for lower electronic states. This is one step at one site of one model, and another mechanism can be lower. The energies have no vibrations, tunnelling or temperature.", "known_errors": "Against 10 measured activation energies of H₂'s reaction with dangling bonds and of the H's loss, with zero-point terms, HSE06 was 0.35 eV off on average (16% of their size). That missed our marks, but beat predicting no change between like cases. The others' mean misses were: HISS 0.36 eV (17%), r²SCAN 0.39 eV (18%). At the Si and Ge of a channel, its barriers counted from H₂ in the gas were on average 0.33 eV too low (21%), and its energies to free an H atom 0.48 eV too high (18%). Some of the measured barriers count from H₂ dissolved in the oxide, which could move that first error by 0.1 eV (6%) either way. Those are all in Si, SiGe, SiC or SiO₂, and no other material's, passivant's or step's energy was checked. In 162 cases drawn at random, a wider search from another seed found a top over 0.1 eV lower in r²SCAN for 11, by up to 1.05 eV (65% of its barrier). In 124 cases, VASP's r²SCAN barrier on the same structures differed by 0.01 eV on average (0.9%). A site alone was relaxed once from the clean stack's structure, with no search for lower forms. ", "conventions": "The reaction energy is the end's less the start's. Each is this route's own local minimum, with the reactants or the products side by side, and their lowest form can lie well under it. Atoms keep their numbers in the clean stack, but for added ones and the site's own H, which follow those, and z runs across the layers. Each near atom is given in one periodic image, so a bond may cross the cell's edge. An IAO charge is an atom's charge in our DFT code's intrinsic atomic orbitals.", "bonds_in_HSE06": {"broken": ["H293–H294"], "formed": ["N177–H293"]}, "barrier_eV": {"HSE06": 0.63, "HISS": 0.75, "LC-ωPBE": 0.69, "r²SCAN": 0.61, "r²SCAN+rVV10": 0.6, "RPBE": 0.5}, "reverse_barrier_eV": {"HSE06": 0.84, "HISS": 0.96, "LC-ωPBE": 1.02, "r²SCAN": 0.71, "r²SCAN+rVV10": 0.73, "RPBE": 0.56}, "reaction_energy_eV": {"HSE06": -0.21, "HISS": -0.21, "LC-ωPBE": -0.33, "r²SCAN": -0.1, "r²SCAN+rVV10": -0.13, "RPBE": -0.06}, "eV over the neutral dangling bond alone and H₂ in the gas": {"start": {"HSE06": 0.47, "HISS": 0.41, "LC-ωPBE": 0.45, "r²SCAN": 0.42, "r²SCAN+rVV10": 0.3, "RPBE": 0.8}, "top": {"HSE06": 1.1, "HISS": 1.16, "LC-ωPBE": 1.14, "r²SCAN": 1.03, "r²SCAN+rVV10": 0.89, "RPBE": 1.29}, "end": {"HSE06": 0.26, "HISS": 0.2, "LC-ωPBE": 0.12, "r²SCAN": 0.31, "r²SCAN+rVV10": 0.17, "RPBE": 0.73}}, "eV over the neutral passivated site alone and a free H atom": {"start": {"HSE06": 0.4, "HISS": 0.38, "LC-ωPBE": 0.52, "r²SCAN": 0.1, "r²SCAN+rVV10": 0.03, "RPBE": 0.41}, "top": {"HSE06": 1.03, "HISS": 1.13, "LC-ωPBE": 1.21, "r²SCAN": 0.71, "r²SCAN+rVV10": 0.63, "RPBE": 0.91}, "end": {"HSE06": 0.19, "HISS": 0.17, "LC-ωPBE": 0.19, "r²SCAN": 0.0, "r²SCAN+rVV10": -0.1, "RPBE": 0.35}}, "reaction_energy_between_the_separated_parts_eV": {"HSE06": 0.07, "HISS": 0.03, "LC-ωPBE": -0.06, "r²SCAN": 0.31, "r²SCAN+rVV10": 0.26, "RPBE": 0.39}, "agreement_of_the_functionals": {"spread_of_the_barrier": "0.25 eV, or 40% of HSE06's barrier", "all_give_the_reaction_energy_one_sign": true}, "paths": {"HSE06": {"distance_along_it_angstrom": [0.0, 0.93, 1.08, 1.91, 2.65, 3.42, 4.23], "uncorrected_energy_eV": [0.0, 0.02, 0.02, 0.63, -0.08, -0.16, -0.21], "lengths_angstrom": {"N177–H293": [2.68, 2.17, 2.14, 1.45, 1.02, 1.02, 1.02], "H293–H294": [0.74, 0.74, 0.74, 0.83, 1.66, 2.02, 2.27]}}, "r²SCAN": {"distance_along_it_angstrom": [0.0, 0.64, 1.09, 1.73, 2.56, 3.26, 4.1], "uncorrected_energy_eV": [0.0, 0.04, 0.07, 0.61, -0.01, -0.05, -0.1], "lengths_angstrom": {"N177–H293": [2.69, 2.3, 2.05, 1.44, 1.02, 1.02, 1.02], "H293–H294": [0.74, 0.74, 0.74, 0.84, 1.75, 2.02, 2.26]}}}, "hydrogen's_vibrations_in_r²SCAN": {"moving_atoms_with_all_others_held": ["H293", "H294"], "harmonic_modes_per_cm": {"start": [286, 319, 532, 595, 631, 4406], "top": ["1048i", 291, 426, 711, 1035, 2377], "end": [224, 285, 501, 748, 1246, 3218], "H₂ in the gas": [4437]}, "zero_point_energy_to_add_eV": {"barrier": {"H": -0.12, "D": -0.085}, "top_over_H₂_in_the_gas": {"H": 0.03, "D": 0.02}, "reverse_barrier": {"H": -0.086, "D": -0.061}, "reaction_energy": {"H": -0.034, "D": -0.024}}}, "rates": {"about": "Estimates as (kT/h) exp(−barrier/kT), with any zero-point term above, and with no entropy or tunnelling. They are for atoms that already lie as at that end, so the supply of a reactant isn't in them. A barrier under 0.15 eV has none, nor has a path with no top between its ends, or an end that is held or that lies over a dip. The isotope ratio is from the harmonic partition functions of the modes above. An error of 0.1 eV is a factor of 18 at 125 °C, and of 6 at 400 °C.", "forward at 125 °C": {"log10_per_second": {"HSE06": 6.5, "HISS": 4.9, "LC-ωPBE": 5.7, "r²SCAN": 6.7, "r²SCAN+rVV10": 6.8, "RPBE": 8.1}, "spread_in_decades": 3.2, "rate_over_that_with_D_for_every_moving_H": 3.6}, "forward at 400 °C": {"log10_per_second": {"HSE06": 9.3, "HISS": 8.4, "LC-ωPBE": 8.9, "r²SCAN": 9.5, "r²SCAN+rVV10": 9.6, "RPBE": 10.3}, "spread_in_decades": 1.9, "rate_over_that_with_D_for_every_moving_H": 2.5}, "reverse at 125 °C": {"log10_per_second": {"HSE06": 3.4, "HISS": 1.9, "LC-ωPBE": 1.1, "r²SCAN": 5.0, "r²SCAN+rVV10": 4.8, "RPBE": 6.9}, "spread_in_decades": 5.8, "rate_over_that_with_D_for_every_moving_H": 2.5}, "reverse at 400 °C": {"log10_per_second": {"HSE06": 7.5, "HISS": 6.6, "LC-ωPBE": 6.2, "r²SCAN": 8.5, "r²SCAN+rVV10": 8.3, "RPBE": 9.6}, "spread_in_decades": 3.4, "rate_over_that_with_D_for_every_moving_H": 1.9}}, "electrons_in_HSE06": {"gap of GaN, eV": 3.21, "start": {"iao_charges": {"H293": -0.03, "H294": 0.02, "N177": -0.84}, "hirshfeld_spins": {"N177": 0.61, "N241": 0.17}, "localised orbitals over the valence edge of GaN": [{"eV": 2.64, "spin": "down", "filling": 0.0, "largest_shares": {"N177": 0.56, "N241": 0.15}}]}, "top": {"iao_charges": {"H293": 0.07, "H294": 0.03, "N177": -0.86}, "hirshfeld_spins": {"N177": 0.49, "H294": 0.2}, "localised orbitals over the valence edge of GaN": [{"eV": 0.37, "spin": "down", "filling": 1.0, "largest_shares": {"N177": 0.26, "N235": 0.13, "N241": 0.06, "N261": 0.05}}, {"eV": 2.27, "spin": "down", "filling": 0.0, "largest_shares": {"N177": 0.42, "H294": 0.22, "H293": 0.09}}]}, "end": {"iao_charges": {"H293": 0.31, "H294": -0.02, "N177": -1.0}, "hirshfeld_spins": {"H294": 0.67}, "localised orbitals over the valence edge of GaN": [{"eV": 0.31, "spin": "up", "filling": 1.0, "largest_shares": {"N5": 0.14, "H294": 0.11, "N177": 0.08, "N1": 0.05}}, {"eV": 4.46, "spin": "down", "filling": 0.0, "largest_shares": {"H294": 0.35}}]}}, "ends_in_HSE06": {"start": [{"atom": "H293", "bonds_angstrom": {"H294": 0.743}}, {"atom": "H294", "bonds_angstrom": {"H293": 0.743}}, {"atom": "N177", "bonds_angstrom": {"Si191": 1.67, "Si223": 1.735}, "bond_angles_degrees": [157.1]}], "end": [{"atom": "H293", "bonds_angstrom": {"N177": 1.022}}, {"atom": "H294", "bonds_angstrom": {}}, {"atom": "N177", "bonds_angstrom": {"H293": 1.022, "Si191": 1.688, "Si223": 1.799}, "bond_angles_degrees": [104.0, 112.0, 142.1]}]}, "near_atoms_in_HSE06_angstrom": {"start": {"H294": [0.11, -0.41, 0.16], "H293": [0.25, 0.23, 0.51], "H180": [1.27, -0.81, 1.62], "N177": [-2.2, -0.81, 0.81], "N278": [-0.24, -1.59, -1.71], "N169": [1.69, 1.4, -1.26], "H170": [1.51, 2.17, -0.63], "N257": [0.83, 1.49, 2.39], "Si231": [1.32, -1.25, -2.28], "N280": [2.57, -1.11, -1.07], "H158": [-1.0, 0.46, -2.88], "N179": [2.12, -0.75, 2.18], "Si191": [-3.1, 0.35, 0.0], "N270": [-0.68, -2.86, 1.2], "Si223": [-1.65, -1.75, 2.16], "H166": [-0.73, 3.08, 0.87], "Si210": [2.53, 0.93, 2.1], "Si201": [-1.88, -1.58, -2.34], "N236": [-2.86, 1.84, -0.87], "N235": [-1.2, -0.45, 3.27], "N157": [-1.97, 0.18, -3.08], "N241": [-2.85, -2.4, -1.0], "Si217": [-1.81, -3.55, -0.04], "N281": [-4.24, -0.22, -1.14], "N283": [-4.09, 1.06, 1.24], "N250": [-3.83, -0.63, 3.23]}, "top, those over 0.1 Å from the start": {"H294": [0.0, 0.0, 0.0], "H293": [-0.7, -0.21, 0.39], "N177": [-2.01, -0.56, 0.89], "N235": [-1.15, -0.49, 3.42], "N250": [-3.75, -0.66, 3.16]}, "end, those over 0.1 Å from the start": {"H294": [-0.51, 1.15, -0.59], "H293": [-1.17, -0.92, 0.1], "H180": [1.18, -0.81, 1.71], "N177": [-1.9, -0.62, 0.75], "N235": [-1.16, -0.48, 3.39], "N241": [-2.9, -2.49, -1.08], "N250": [-3.74, -0.67, 3.14]}}, "other_routes_in_r²SCAN": ["Its top lies 0.00 eV over the given one's."], "run_times": ["r²SCAN relaxation in our DFT code (292 atoms): 60 s on 16 vCPUs (AMD EPYC).", "r²SCAN single point with a search for lower states in our DFT code, 5 runs (291 to 293 atoms): 124 to 365 s each on 16 vCPUs (AMD EPYC, Intel Xeon).", "sketches of the reaction's routes from a model of springs: 2 s on 2 vCPUs (AMD EPYC).", "searches for saddles and their ends with a learned potential, and not DFT (293 atoms): 101 s on one shared H100.", "r²SCAN single point in our DFT code, 3 runs (293 atoms): 102 to 225 s each on 16 vCPUs (AMD EPYC, Intel Xeon).", "r²SCAN relaxation of a reaction's end in our DFT code, 5 runs (291 to 293 atoms): 153 to 736 s each on 16 vCPUs (AMD EPYC, Intel Xeon).", "search of the reaction's routes with the learned potential PET-MAD (293 atoms): 941 s on 16 vCPUs (AMD EPYC).", "r²SCAN elastic band in our DFT code, 2 runs (293 atoms): 1,518 to 5,496 s each on 32 vCPUs (AMD EPYC, Intel Xeon).", "HSE06 relaxation in our DFT code (292 atoms): 520 s on 16 vCPUs (AMD EPYC).", "HSE06 single point with a search for lower states in our DFT code, 5 runs (291 to 293 atoms): 599 to 1,910 s each on 32 vCPUs (AMD EPYC, AMD EPYC 9755, Intel Xeon).", "HSE06 relaxation of a reaction's end in our DFT code, 2 runs (291 to 293 atoms): 1,222 to 1,451 s each on 32 vCPUs (Intel Xeon).", "HSE06 relaxation of a reaction's end in our DFT code (293 atoms): 30 s on one H100.", "HSE06 elastic band in our DFT code (293 atoms): 355 s on one H100.", "HISS single point with a search for lower states in our DFT code, 5 runs (291 to 293 atoms): 620 to 2,376 s each on 32 vCPUs (AMD EPYC, AMD EPYC 9755, Intel Xeon).", "RPBE single point with a search for lower states in our DFT code, 5 runs (291 to 293 atoms): 113 to 620 s each on 16 vCPUs (AMD EPYC, Intel Xeon).", "r²SCAN+rVV10 single point with a search for lower states in our DFT code, 5 runs (291 to 293 atoms): 159 to 1,047 s each on 16 vCPUs (AMD EPYC, Intel Xeon).", "LC-ωPBE single point with a search for lower states in our DFT code, 4 runs (291 to 293 atoms): 1,732 to 7,611 s each on 32 vCPUs (AMD EPYC, AMD EPYC 9755, Intel Xeon).", "LC-ωPBE single point with a search for lower states in our DFT code (292 atoms): 79 s on one H200.", "r²SCAN displacements of hydrogen in our DFT code, 3 runs (293 atoms): 661 to 1,541 s each on 16 vCPUs (AMD EPYC, Intel Xeon, Intel Xeon 6975P-C)."]}